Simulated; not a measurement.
{"material": "amorphous As₃₀Se₃₉S₃₁", "family": "infrared chalcogenide glasses", "design": {"base": "S", "second": "Se", "second_percent": 39, "third": "As", "third_percent": 30, "fourth": null, "fourth_percent": 0}, "nominal_atomic_percent": {"As": 30.0, "S": 31.0, "Se": 39.0}, "method": "One cell of this glass, which learned potentials quenched from the melt and DFT then relaxed. One cell's values scatter about the glass's. The melts were cooled under a load, which was chosen to bring six trial glasses near their measured densities. So fast a quench leaves more disorder than a real glass has, and the composition may really crystallise or unmix. VASP then calculated the cells in r²SCAN+rVV10 at one k-point, without spin. A cell counts as relaxed if no force is over 0.15 eV/Å. A learned potential proposes how the ions follow a strain or a field, and directions in which it slides are pinned. That can leave one cell's modulus a fifth too high. The moduli are Voigt's averages, an upper bound. Neighbours are counted within 0.4 Å of the sum of their covalent radii but not across four-membered rings, and their means are over the atoms. The mean bond length averages each kind of bond's median. The formation energy is from the elements' crystals and molecules, whose runs had their own cutoff and k-meshes, with no correction. The electrons' responses are plain r²SCAN's. The spectrum is of independent electrons on a finer mesh, with the empty bands raised by HSE06's shift. Tauc's line is fitted where α is 100,000 to 400,000 per cm. The index is at 1550 nm, from that spectrum alone. The index leaves out the defects' absorption, below the Tauc gap or under 0.25 eV in r²SCAN. A nearly gapless cell's index can be a fifth from the others'.", "check_against_measurements": {"summary": "Against measurements on chalcogenide films and glasses, this method's mean error, and its root-mean-square error in a change, were: density 3% low and 4% (32 cases, and 1 with no value); Young's modulus 14% low and 20% (32 cases); index 7% high and 11% (18 cases); dielectric constant κ 4% high and 24% (8 cases, and 2 with no value); Tauc gap 22% low and 29% (27 cases). Over amorphous materials of all sorts, they were 1% high and 2% for 50 bond lengths, and 1% high and 13% for 53 coordination numbers. Between like materials the Tauc gap did no better than predicting no change. There were too few cases to judge dielectric constant κ. No formation energy or thermal conductivity was compared.", "properties": {"density": {"bar": "met", "least_change_taken_as_resolved": "10%"}, "Young's modulus": {"bar": "missed, with an error in a change of 20%, against a bar of 13% and 44% for predicting no change", "least_change_taken_as_resolved": "22%"}, "refractive index": {"bar": "missed, with an error in a change of 11%, against a bar of 3.5% and 22% for predicting no change", "least_change_taken_as_resolved": "13%"}, "mean bond length": {"bar": "missed, with an error in a change of 2.7% among films, against a bar of 2% and 22% for predicting no change", "least_change_taken_as_resolved": "4%"}, "mean coordination number": {"bar": "missed, with an error in a change of 13% (15% among films), against a bar of 10% and 69% for predicting no change", "least_change_taken_as_resolved": "17%"}}, "failed": {"Tauc gap, between like materials": "an error in a change of 29%, against a bar of 9% and 24% for predicting no change"}}, "atoms_in_the_cell": {"As": 30, "S": 31, "Se": 39}, "density_g_per_cm3": 3.779, "youngs_modulus_gpa": 16.922, "mean_coordination": 2.3, "mean_bond_length_angstrom": 2.334, "formation_energy_ev_per_atom": -0.026, "static_dielectric_constant": 8.484, "refractive_index": 2.588, "tauc_gap_ev": 1.821, "bulk_modulus_gpa": 12.663, "shear_modulus_gpa": 6.624, "electronic_dielectric_constant": 6.547, "hse06_gap_between_levels_at_gamma_ev": 2.122, "failures": [], "structure_from_the_learned_potential": {"cubic_cell_side_angstrom": 14.007, "positions_angstrom": {"As": [[1.049, 5.658, 10.528], [13.989, 13.454, 4.009], [8.196, 12.637, 7.541], [2.646, 6.568, 2.876], [6.997, 1.089, 9.979], [11.652, 4.705, 0.301], [13.433, 10.948, 9.21], [1.545, 13.566, 8.073], [10.168, 3.749, 7.115], [11.29, 0.415, 0.176], [2.244, 5.516, 7.26], [3.355, 12.793, 4.432], [11.774, 0.83, 5.766], [6.796, 3.986, 7.095], [2.34, 10.888, 12.125], [10.627, 5.737, 11.374], [6.296, 6.442, 4.718], [13.48, 4.267, 6.677], [13.206, 6.616, 3.227], [4.245, 13.733, 1.152], [5.934, 3.368, 2.422], [1.071, 3.668, 13.39], [4.464, 10.045, 6.543], [8.676, 8.701, 1.735], [7.932, 0.438, 2.128], [11.953, 10.898, 4.956], [10.171, 9.092, 7.248], [7.237, 10.703, 4.564], [4.846, 12.06, 9.988], [3.754, 5.691, 12.623]], "S": [[1.752, 6.726, 12.433], [1.327, 3.49, 7.752], [7.506, 4.99, 2.04], [3.965, 12.433, 12.052], [13.342, 11.039, 1.705], [8.514, 1.703, 11.509], [7.123, 1.905, 3.651], [13.702, 9.132, 10.572], [1.598, 3.518, 11.206], [4.687, 3.51, 7.868], [6.717, 6.616, 13.413], [13.659, 0.085, 9.266], [12.272, 9.178, 6.392], [2.385, 7.864, 4.779], [7.784, 4.12, 9.186], [12.591, 5.658, 12.452], [12.063, 3.451, 8.312], [6.427, 6.217, 6.961], [0.131, 6.383, 7.17], [5.453, 9.896, 10.357], [0.813, 7.128, 1.719], [13.383, 12.658, 10.714], [12.881, 9.692, 3.181], [6.714, 9.704, 6.543], [4.614, 12.316, 6.262], [13.874, 11.889, 5.663], [5.051, 12.591, 2.912], [10.392, 12.341, 8.076], [2.877, 6.2, 9.331], [4.821, 7.278, 13.866], [11.754, 13.837, 3.72]], "Se": [[13.366, 1.137, 1.296], [2.735, 9.998, 0.381], [8.274, 1.016, 7.885], [1.006, 1.236, 13.62], [6.627, 9.908, 1.435], [8.388, 5.436, 4.0], [7.079, 10.517, 13.228], [3.538, 1.203, 4.678], [10.28, 10.279, 0.72], [1.521, 11.555, 1.636], [3.264, 4.107, 0.35], [9.464, 4.969, 13.325], [9.722, 1.908, 1.256], [10.23, 10.465, 9.257], [10.711, 5.921, 6.209], [12.188, 9.26, 12.202], [6.999, 6.916, 11.24], [11.321, 6.626, 1.752], [0.129, 1.376, 5.467], [13.624, 4.252, 3.124], [6.106, 4.874, 10.412], [6.314, 0.714, 0.328], [10.561, 2.741, 4.965], [1.805, 4.516, 3.948], [7.081, 12.751, 10.611], [1.856, 11.309, 8.829], [2.919, 1.378, 2.394], [8.452, 12.737, 5.142], [3.211, 0.748, 9.429], [11.812, 1.719, 12.22], [3.475, 9.087, 10.907], [10.357, 0.651, 10.787], [10.236, 8.202, 11.438], [8.994, 9.124, 4.105], [4.574, 1.301, 7.593], [4.967, 4.418, 4.39], [3.768, 9.556, 4.255], [8.889, 11.915, 13.754], [10.57, 7.007, 8.339]]}}, "structure_relaxed_by_dft": {"cubic_cell_side_angstrom": 14.057, "positions_angstrom": {"As": [[1.002, 5.699, 10.601], [14.002, 13.484, 3.973], [8.196, 12.642, 7.508], [2.603, 6.693, 2.848], [7.105, 1.065, 9.998], [11.544, 4.749, 0.34], [13.495, 11.024, 9.21], [1.498, 13.679, 8.081], [10.181, 3.704, 7.159], [11.318, 0.352, 0.228], [2.222, 5.564, 7.333], [3.38, 12.973, 4.617], [11.814, 0.837, 5.754], [6.698, 4.007, 7.129], [2.471, 10.879, 12.205], [10.625, 5.787, 11.396], [6.372, 6.436, 4.721], [13.497, 4.311, 6.699], [13.209, 6.6, 3.211], [4.221, 13.873, 1.332], [6.031, 3.438, 2.373], [0.967, 3.775, 13.526], [4.507, 10.02, 6.498], [8.712, 8.962, 1.588], [7.949, 0.435, 2.104], [12.04, 10.9, 4.978], [10.219, 9.102, 7.26], [7.32, 10.662, 4.496], [4.965, 12.115, 10.089], [3.67, 5.776, 12.706]], "S": [[1.662, 6.813, 12.483], [1.339, 3.482, 7.65], [7.66, 5.053, 2.113], [4.184, 12.321, 12.219], [13.457, 11.014, 1.72], [8.66, 1.751, 11.434], [7.139, 1.911, 3.617], [13.832, 9.148, 10.521], [1.521, 3.577, 11.335], [4.636, 3.442, 7.919], [6.654, 6.628, 13.499], [13.567, 0.02, 9.208], [12.342, 9.195, 6.447], [2.325, 7.977, 4.758], [7.759, 4.124, 9.188], [12.554, 5.576, 12.516], [12.088, 3.368, 8.304], [6.282, 6.235, 6.981], [0.093, 6.398, 7.307], [5.494, 9.902, 10.262], [0.769, 7.251, 1.714], [13.397, 12.715, 10.727], [13.037, 9.697, 3.227], [6.768, 9.645, 6.448], [4.694, 12.298, 6.362], [13.926, 11.939, 5.676], [5.043, 12.696, 3.059], [10.389, 12.324, 8.045], [2.888, 6.117, 9.419], [4.786, 7.382, 13.888], [11.729, 13.803, 3.736]], "Se": [[13.332, 1.189, 1.408], [2.82, 10.022, 0.437], [8.275, 0.982, 7.816], [0.982, 1.368, 13.856], [6.689, 10.24, 1.337], [8.48, 5.39, 4.121], [7.3, 10.273, 13.121], [3.701, 1.292, 4.943], [10.378, 10.605, 0.854], [1.559, 11.597, 1.635], [3.162, 4.21, 0.429], [9.405, 5.09, 13.336], [9.686, 1.891, 1.17], [10.229, 10.477, 9.268], [10.743, 5.912, 6.291], [12.386, 9.215, 12.193], [7.037, 6.919, 11.333], [11.316, 6.71, 1.732], [0.098, 1.406, 5.355], [13.748, 4.275, 2.963], [6.19, 4.808, 10.577], [6.274, 0.673, 0.354], [10.576, 2.731, 4.967], [1.729, 4.693, 4.033], [7.244, 12.779, 10.642], [1.858, 11.426, 8.831], [2.997, 1.496, 2.68], [8.485, 12.725, 5.114], [3.082, 0.778, 9.546], [11.938, 1.547, 12.296], [3.514, 9.103, 10.811], [10.422, 0.451, 10.936], [10.353, 8.293, 11.475], [9.093, 9.106, 3.992], [4.628, 1.188, 7.834], [5.009, 4.445, 4.329], [3.679, 9.68, 4.235], [9.109, 11.76, 13.269], [10.559, 7.03, 8.408]]}}, "run_times": ["melt and quench on a learned NEP in LAMMPS, and an anneal on PET-MAD-S 1.6, 6 runs (100 atoms): 839 to 1,032 s each on 4 vCPUs (AMD EPYC, Intel Xeon).", "r²SCAN+rVV10 relaxation in VASP, 6 runs (100 atoms): 621 to 4,978 s each on 16 vCPUs (AMD EPYC).", "r²SCAN response to a field in VASP, 2 runs (100 atoms): 971 to 1,330 s each on 16 vCPUs (Intel Xeon).", "r²SCAN+rVV10 force constants in VASP, 2 runs (100 atoms): 490 to 844 s each on 16 vCPUs (AMD EPYC).", "r²SCAN+rVV10 elastic constants in VASP, 6 runs (100 atoms): 1,010 to 1,518 s each on 16 vCPUs (AMD EPYC, Intel Xeon).", "HSE06 levels in VASP, 4 runs (100 atoms): 166 to 1,661 s each on 16 vCPUs (AMD EPYC, Intel Xeon).", "r²SCAN optical spectrum in VASP, 4 runs (100 atoms): 627 to 1,288 s each on 16 vCPUs (AMD EPYC, Intel Xeon).", "r²SCAN response to a field in VASP, with no result, 2 runs: 72 to 88 s each on 16 vCPUs (Intel Xeon)."]}